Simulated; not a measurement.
{"property": "capture of carriers at a defect's level", "host": "zinc-blende ZnSe", "formula": "ZnSe", "space_group": "F-43m", "defect": "P on a site of Se", "symbol": "P_Se", "level": "(+1/0)", "series": ["Capture at the levels of P_Se in zinc-blende ZnSe", "Capture at the (+1/0) level of P_Se in zinc-blende ZnSe, alone and with a neighbouring defect", "Capture at the (+1/0) level of defects on a site of Se in zinc-blende ZnSe", "Capture at the (+1/0) level of P on an anion's site, in several hosts"], "method": "Every value is calculated by DFT, and not measured, in our plane-wave PAW DFT code. Each is under its method's name: the screened hybrid HSE06; DD-r²SCAN, which is r²SCAN with a share of 1/ε∞ = 0.156 of unscreened exact exchange; the middle-range hybrid HISS; or plain r²SCAN, whose gap is too narrow. The cell has 216 sites, on r²SCAN's lattice, with one mean-value k-point and smooth cutoffs centred on 300 eV (HSE06 and HISS) and 360 eV (DD-r²SCAN and r²SCAN). The defect's runs and the band edges take large frozen cores for Se. Each charge's start came from a search of many sites, shapes and spins in r²SCAN and HSE06. HSE06 relaxed those starts. To find two states that a downhill path joins, one charge's structure is then given the other charge and relaxed. Each method relaxed both states at those spins, and followed each along the line through the minima, with closed shells kept unpolarised. Lower electronic states were searched for at both minima's structures, and not at the other points. The points take a looser SCF tolerance than the default, which moved a test's energy by under 0.2 meV. Where the carrier leaves its orbital on the defect, the difference of the two curves is extended as a straight line. Levels have Kumagai and Oba's correction (Phys. Rev. B 89, 195205), and count from that method's own band edges. The ions beyond the cell are added, as a second vibration that a point charge displaces, to the relaxation energies, Huang–Rhys factors, light, barriers and cross-sections. Cross-sections follow Alkauskas, Yan and Van de Walle (Phys. Rev. B 90, 075202), on each method's anharmonic curves. All take HSE06's electron–phonon coupling with the bands within 26 meV of the edge, uncorrected for the cell's charge, and a point charge's Sommerfeld factor at HSE06's harmonic mean mass. That analysis is by our own code. There is no spin–orbit coupling, dispersion term, vibrational entropy or narrowing of the gap by vibrations.", "lab_check": {"result": "This kind missed most of the marks that were set before it was compared with measurements. Only its levels passed. The figures are HSE06's, mostly for Si, Ge and GaN, and no gate oxide or silicon nitride was checked.", "levels": "Passed in HSE06 and DD-r²SCAN, and missed in the other two. 55 of 57 were found, and missed by 0.13 eV on average (10% of the gap), and by up to 0.67. DD-r²SCAN's missed by 0.13, HISS's by 0.18 and r²SCAN's by 0.28. Differences within a host missed by 0.14 eV, which is 90% of their mean size, though those over 0.2 eV had the right sign in 93% of pairs. The only three in oxides (Ga₂O₃ and ZnO) were all about 0.4 eV too shallow (34 to 71% of their depth). HSE06's gaps of GaN and AlN are 8% too narrow, and the other hybrids' 5 to 16% too wide. Oxides' gaps may be further off.", "relaxation_energies": "Missed. 20 were too large by 0.17 eV on average (53% of the measured mean), as an offset and not a factor, and the other hybrids' were larger still. In GaN about 0.07 eV of that comes from how the measured ones are defined. Changes within a host were good to 28%, and those over 0.1 eV had the right sign in 96% of pairs. Ten phonon energies were 37% too low, largely as they leave out the ions beyond the cell.", "light": "Missed. All 16 energies were too low, by 0.45 eV on average (17%; DD-r²SCAN's missed by 12% and HISS's by 11%) and by up to 1.3 in ZnO, though changes over 0.2 eV within a host all had the right sign. Ten widths in GaN were within 11% on average, but their order was unreliable.", "cross_sections": "Missed badly. 30 of 44 got a value. The 16 that release under three times their relaxation energy were off by a median factor of 10, and by up to 10⁵. The other 14 were off by a median factor of about 6,000, and by up to 10¹⁰ or more, nearly all too low, as were all 7 at attractive centres.", "barriers": "Missed. The cross-sections' own had a value for only 11, which missed by 0.02 eV on average, or as much as their size. Of the 16 classical barriers on the curves, 8 were under 0.1 eV, and the rest were 0.12 to 2.3 eV. So a high barrier or a small cross-section here doesn't show that the real capture is slow."}, "known_error": "A random sample, of 69 levels of 25 defects, was repeated in HSE06 in a cell about twice as large, at one k-point. In gaps over 2 eV the levels moved by 0.3% of the gap on average, the relaxation energies by 1.5% of their mean and the barriers by 5% of theirs. In narrower gaps those were 1.3%, 7% and 27%, the last mostly in a few cases. Cross-sections typically moved under twofold, but at worst by over 10⁵ (in Ge). By the later, fuller set of those repeats, about one in nine distances between the minima, and one in seven Huang–Rhys factors, moved by 10% or more. Searching 26 crossings in all coordinates changed their barriers by about 20% of their mean, and lowered 5 by over 0.1 eV. In a small cell, VASP's HSE06 repeated 172 sums of the two relaxation energies to 0.3% of their mean in the wider gaps, and to 0.5% in the narrower. In one more it ended in another electronic state, and was 55% higher. A barrier that rests on an extended curve is rough. Searching 47 defects again, with three times the random moves, found a state that was over 0.1 eV lower at 5 of their 154 stable charges (3%), all in oxides.", "definitions": "Q is the mass-weighted distance along the straight line from the higher charge's minimum (x = 0) to the lower's (x = 1). A charge's relaxation energy is its energy at the other's structure above its own minimum. Its phonon energy is from the cell's curvature along Q about that minimum, and its Huang–Rhys factor counts the phonons in its relaxation. A barrier on the curves is the least classical energy at which the two states meet, with the carrier at its band's edge. Tunnelling or a crossing off the line can make a real activation energy far lower, and a repulsive centre's field adds to it. Marcus's is (released − λ)²/4λ, for the mean relaxation energy λ, where the two are within twofold. A capture is inverted if it releases more than the final charge's relaxation energy. Light's energies are vertical ones, between the level and that band's edge. They're given where they lie in the gap and both charges keep the carrier on the defect, and don't show that it glows. A width is at half height, for a Gaussian. It takes one vibration along the line for all those in the cell, and so is narrower than they would give wherever soft and stiff ones both take part. A cross-section is for direct capture by many phonons alone, into one final structure, and is the coefficient over √(3kT/m), with the density-of-states mass. It leaves out capture through excited or hydrogen-like states, other vibrations, Auger capture and light, so a real one can be far larger. The carrier is taken to be in its band, though many oxides trap holes by themselves. A host's atom between the sites, with an empty site beside it, has sometimes just swung aside by about 1 Å, with its bonds whole. A small v is a vacancy.", "notes_with_values_in_HSE06_unless_they_name_another_method": ["Some of these results are doubtful; see the notes after them."], "band_gap_eV": {"HSE06": 2.42, "DD-r²SCAN": 2.81, "HISS": 2.86, "r²SCAN": 1.87}, "level_above_valence_band_eV": {"HSE06": 0.21, "DD-r²SCAN": 0.24, "HISS": 0.43, "r²SCAN": -0.46}, "distance_between_the_minima_u½Å": {"HSE06": 13.04, "DD-r²SCAN": 13.04, "HISS": 12.89, "r²SCAN": 13.49}, "longest_move_of_an_atom_Å": {"HSE06": 0.83, "DD-r²SCAN": 0.81, "HISS": 0.83, "r²SCAN": 0.86}, "part_of_each_relaxation_energy_from_ions_beyond_the_cell_eV": 0.06, "states": [{"charge": 1, "net_spin_μB": 0, "structure_in_HSE06": "One P lies 0.89 Å from a 4-fold site of Se, with 3 Zn at 2.30 to 2.36 Å and 1 Se at 2.37 Å. Of the host's other atoms, these have drawn apart: Zn–Se from 2.45 to 3.74 Å.", "relaxation_is_a_rough_one_from_an_extended_curve_in": "HSE06, DD-r²SCAN, HISS and r²SCAN", "relaxation_energy_eV": {"HSE06": 0.75, "DD-r²SCAN": 0.7, "HISS": 0.88, "r²SCAN": 0.59}, "phonon_energy_meV": {"HSE06": 23, "DD-r²SCAN": 23, "HISS": 24, "r²SCAN": 22}, "Huang_Rhys_factor": {"HSE06": 31.0, "DD-r²SCAN": 30.0, "HISS": 36.0, "r²SCAN": 27.0}}, {"charge": 0, "net_spin_μB": 1, "structure_in_HSE06": "One P lies on a 4-fold site of Se, with 4 Zn at 2.32 to 2.51 Å.", "relaxation_energy_eV": {"HSE06": 2.54, "DD-r²SCAN": 2.65, "HISS": 2.69, "r²SCAN": 2.68}, "phonon_energy_meV": {"HSE06": 20, "DD-r²SCAN": 19, "HISS": 20, "r²SCAN": 24}, "Huang_Rhys_factor": {"HSE06": 130.0, "DD-r²SCAN": 130.0, "HISS": 130.0, "r²SCAN": 110.0}}], "electron_capture": {"reaction": "P_Se(+1) + e⁻ → P_Se(0)", "centre": "attractive", "energy_released_eV": {"HSE06": 2.21, "DD-r²SCAN": 2.56, "HISS": 2.43, "r²SCAN": 2.34}, "barrier_on_the_curves_eV": {"HSE06": 0.04, "DD-r²SCAN": 0.0, "HISS": 0.02, "r²SCAN": 0.04}, "doubts_on_the_cross_section": "The coupling along the line is very weak, as it is where symmetry forbids it, so other vibrations, or a band just past the edge, may carry the capture. In HSE06, HISS and r²SCAN the curves cross close to the minimum at which the coupling was taken, where a coupling that is linear in the move vanishes, so the cross-section may be off tenfold or more, mostly by being too small. An attractive centre often captures much faster through its hydrogen-like states.", "direct_multiphonon_cross_section_at_300_K_cm²": {"HSE06": 6.3e-18, "HISS": 6.1e-18, "r²SCAN": 7.2e-18}, "its_range_among_the_hybrids_in_decades": 0.0, "in_HSE06": {"coupling_eV_per_u½Å": 0.0013, "coupling_taken_at": "P_Se(+1)", "Sommerfeld_factor_at_300_K": 6.3, "coefficient_at_300_K_cm³_per_s": 2e-10, "cross_section_cm²": {"150 K": 5.2e-18, "450 K": 5.6e-18}, "its_activation_energy_near_300_K_eV": 0.0}}, "hole_capture": {"reaction": "P_Se(0) + h⁺ → P_Se(+1)", "centre": "neutral", "energy_released_eV": {"HSE06": 0.21, "DD-r²SCAN": 0.24, "HISS": 0.43, "r²SCAN": -0.46}, "barrier_rests_on_an_extended_curve_in": "HSE06, DD-r²SCAN and r²SCAN", "direct_multiphonon_cross_section_at_300_K_cm²": {"HSE06": 4.3e-20, "DD-r²SCAN": 2.9e-18, "HISS": 1.1e-19, "r²SCAN": "under 1e-24"}, "its_range_among_the_hybrids_in_decades": 1.8, "in_HSE06": {"coupling_eV_per_u½Å": 0.012, "coupling_taken_at": "P_Se(+1)", "Sommerfeld_factor_at_300_K": 1.0, "coefficient_at_300_K_cm³_per_s": 5.3e-13, "cross_section_cm²": {"150 K": "under 1e-24", "450 K": 5.3e-18}, "its_activation_energy_near_300_K_eV": 0.38}}, "agreement_between_methods": {"the_level_lies": {"in the gap's lower half": "HSE06, DD-r²SCAN and HISS", "outside the gap": "r²SCAN"}, "the_lower_barrier_on_the_curves_is": {"the electron's": "HSE06, DD-r²SCAN, HISS and r²SCAN"}, "the_electron's_capture_is": {"not inverted": "HSE06, DD-r²SCAN, HISS and r²SCAN"}, "the_hole's_capture_is": {"not inverted": "HSE06, DD-r²SCAN, HISS and r²SCAN"}, "range_of_λ_among_the_hybrids_as_percent_of_its_mean": 8}, "atoms_in_HSE06": {"orbital_that_takes_the_carrier": "By Löwdin's projections at x = 0.43 and one k-point, which can make like atoms differ, it has 49% on P1 (mostly p) and 24% on Se1 (mostly p), and 3% on the half of the atoms that is furthest from the defect.", "bonds_and_near_distances_that_change_most_Å_from_+1_to_0": ["Se1–P1 2.371 → 3.894", "Zn4–P1 3.805 → 2.506", "Zn5–Se1 3.738 → 2.460", "Se1–Zn1 2.666 → 2.506", "Se2–Zn1 2.382 → 2.468", "Se3–Zn5 2.375 → 2.454"], "columns": "atom | place at x = 0, in Å from the defect's middle | move to x = 1, in Å | moments at x = 0 and 1, in μB | Bader charges likewise", "nearest_atoms": ["P1 | 0.00 0.00 0.00 | -0.24 -0.55 -0.56 | 0.00 0.41 | -0.53 -0.77", "Zn1 | -2.15 0.56 0.56 | 0.45 0.17 0.16 | 0.00 0.03 | 0.79 0.80", "Zn2 | 1.15 -1.86 0.91 | -0.10 -0.16 -0.19 | 0.00 0.03 | 0.81 0.80", "Zn3 | 1.15 0.91 -1.86 | -0.08 -0.16 -0.12 | 0.00 0.02 | 0.81 0.80", "Se1 | -0.01 1.68 1.68 | -0.30 0.52 0.52 | 0.00 0.05 | -0.64 -0.83", "Zn4 | -2.02 -2.28 -2.28 | 0.31 0.27 0.31 | 0.00 0.10 | 0.83 0.81", "Se2 | -3.24 -0.67 2.29 | 0.12 0.07 -0.05 | 0.00 0.00 | -0.84 -0.85", "Zn5 | -2.01 3.91 3.91 | 0.30 -0.28 -0.28 | 0.00 0.01 | 0.84 0.85", "Se3 | -3.14 2.18 5.08 | 0.02 0.05 -0.01 | 0.00 0.00 | -0.84 -0.85"]}, "curves_in_HSE06": {"columns": "x | Q in u½Å | the cell's energy in eV above its own minimum, of P_Se(+1) | of P_Se(0). Brackets mark a point that the curve leaves out, as one charge's electrons are changing their state there or before it, and a dash one that wasn't obtained.", "points": ["-0.35 | -4.53 | 2.678 | –", "-0.28 | -3.65 | 1.456 | –", "-0.20 | -2.63 | 0.621 | –", "-0.16 | -2.08 | 0.348 | (2.917)", "0.00 | 0.00 | 0.000 | 2.484", "0.14 | 1.86 | 0.136 | 1.945", "0.29 | 3.73 | 0.383 | 1.508", "0.43 | 5.59 | 0.591 | 1.115", "0.57 | 7.45 | 0.684 | 0.741", "0.71 | 9.32 | 0.642 | 0.394", "0.86 | 11.18 | (0.508) | 0.120", "1.00 | 13.04 | (0.410) | 0.000", "1.16 | 15.16 | (0.624) | 0.250", "1.24 | 16.21 | (1.001) | 0.631", "1.34 | 17.48 | – | 1.520", "1.41 | 18.43 | – | 2.670"]}, "host_crystal": {"primitive_cell_Å": ["2.8333 -2.8333 0.0000", "-2.8333 0.0000 -2.8333", "2.8333 2.8333 0.0000"], "supercell_matrix": [[-3, 0, 3], [-3, 0, -3], [-3, -6, -3]], "nearest_image_Å": 17, "means_over_directions_in_r²SCAN": {"optical_permittivity": 6.41, "static_permittivity": 9.46, "mean_longitudinal_optical_phonon_meV": 31}, "masses_of_one_band_and_valley_in_HSE06": {"electron": {"density_of_states": 0.13, "harmonic_mean": 0.13}, "hole": {"density_of_states": 0.92, "harmonic_mean": 0.28}}}, "notes_on_the_results": {"notes_with_values_in_HSE06_unless_they_name_another_method": ["In HSE06 and DD-r²SCAN a curve has a hump between the minima, so the straight line is a poor path, and its barriers, phonon energies and cross-sections may be far off.", "In HISS and r²SCAN an atom moves by over 0.6 Å, so one straight vibration describes the change only roughly.", "In r²SCAN the level lies outside the gap, so one of the two charges would give up its carrier to a band."]}, "run_times": ["HSE06 relaxation and search for lower electronic states in our DFT code, 3 runs (216 atoms): 31 to 60 s each on one H100.", "HSE06 in our DFT code: both charges' relaxations, the points of both curves, and the searches for lower electronic states (216 atoms): 315 s on one H100.", "HSE06 relaxation of the perfect supercell, and band edges in the primitive cell, in our DFT code (216 atoms): 13 s on one H100.", "HSE06 electron–phonon couplings with the band edges in our DFT code (216 atoms): 74 s on one H100.", "DD-r²SCAN in our DFT code: both charges' relaxations, the points of both curves, and the searches for lower electronic states (216 atoms): 477 s on one H100.", "DD-r²SCAN relaxation of the perfect supercell, and band edges in the primitive cell, in our DFT code (216 atoms): 15 s on one H100.", "HISS in our DFT code: both charges' relaxations, the points of both curves, and the searches for lower electronic states (216 atoms): 355 s on one H100.", "HISS relaxation of the perfect supercell, and band edges in the primitive cell, in our DFT code (216 atoms): 26 s on one H100.", "r²SCAN in our DFT code: both charges' relaxations, the points of both curves, and the searches for lower electronic states (216 atoms): 2,329 s on 32 vCPUs (AMD EPYC 9755).", "r²SCAN relaxation of the perfect supercell, and band edges in the primitive cell, in our DFT code (216 atoms): 143 s on 32 vCPUs (Intel Xeon)."]}